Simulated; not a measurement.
{"formula": "C9H6BrClS", "space_group": "P2_1/c", "property": "relaxed structure and formation energy", "method": {"name": "r²SCAN+rVV10", "program": "dft", "known_error": "On molecular and organic crystals with hydrogen in our tests, none with a Hubbard U, it put 14 formation energies 0.1 eV per atom below their measured enthalpies, and made volumes 5% too small, on average. Its competing phases and elements may have used any of our builds. Put on one zero, their energies agreed within 0.13 meV per atom in nine of ten, but about one magnetic run in fifty ended in another state."}, "notes": ["A learned potential took the relaxation's first steps, and DFT finished it. No distortion of lower symmetry was looked for, except any that an order of spins or orbitals brings, so the crystal may be unstable against one.", "The hull is built from a list of measured and predicted phases of these elements, in the same method. Most of those were relaxed by a learned potential and then loosely by DFT, which in a few left the potential's cell as it was.", "The formation energy leaves out zero-point energy, which matters with so much hydrogen.", "The cohesive energy is relative to free atoms, and not to free molecules.", "An organic compound can lie far above the hull and still keep, since its bonds change only over high barriers.", "The groups are judged by their atoms' distances, and leave out bonds to metals.", "A label such as C1 counts that element's sites, in the structure's order.", "Our list of phases has no other structure of this formula, so none was compared.", "In a crystal of molecules, the gap in r²SCAN+rVV10 was typically 35 to 45% narrower than by G₀W₀ in our tests."], "structure": {"cell": {"a": 7.187, "b": 13.255, "c": 9.301, "beta": 97.03}, "sites": [["C", "4e", 0.0241, 0.1865, 0.0185], ["C", "4e", 0.0309, 0.5283, 0.1846], ["C", "4e", 0.0471, 0.1111, 0.9112], ["C", "4e", 0.1229, 0.5906, 0.6772], ["C", "4e", 0.1314, 0.5218, 0.7911], ["C", "4e", 0.1572, 0.7193, 0.4901], ["C", "4e", 0.1767, 0.2235, 0.1246], ["C", "4e", 0.1985, 0.5083, 0.2732], ["C", "4e", 0.2107, 0.0602, 0.8858], ["H", "4e", 0.0285, 0.5827, 0.0977], ["H", "4e", 0.1296, 0.2298, 0.709], ["H", "4e", 0.2136, 0.7259, 0.921], ["H", "4e", 0.2615, 0.5071, 0.8599], ["H", "4e", 0.2695, 0.1643, 0.1715], ["H", "4e", 0.3432, 0.0744, 0.9514], ["S", "4e", 0.3053, 0.6618, 0.6244], ["Br", "4e", 0.3516, 0.1861, 0.53], ["Cl", "4e", 0.3994, 0.572, 0.2374]], "relaxed_in": "r²SCAN+rVV10", "before_relaxation": {"source": "a measured one from the Crystallography Open Database", "space_group": "P2_1/c", "cell": {"a": 7.289, "b": 13.604, "c": 9.454, "beta": 96.95}, "sites": [["C", "4e", 0.0281, 0.1861, 0.0126], ["C", "4e", 0.0318, 0.5268, 0.1893], ["C", "4e", 0.0509, 0.1117, 0.9079], ["C", "4e", 0.1176, 0.5911, 0.678], ["C", "4e", 0.1265, 0.5229, 0.7869], ["C", "4e", 0.1484, 0.7175, 0.4961], ["C", "4e", 0.1797, 0.2232, 0.1173], ["C", "4e", 0.1972, 0.5063, 0.274], ["C", "4e", 0.2101, 0.0611, 0.8815], ["H", "4e", 0.0282, 0.5736, 0.1173], ["H", "4e", 0.1278, 0.2408, 0.6916], ["H", "4e", 0.1868, 0.7343, 0.9364], ["H", "4e", 0.2377, 0.5106, 0.8433], ["H", "4e", 0.2491, 0.1681, 0.1613], ["H", "4e", 0.3227, 0.0732, 0.9362], ["S", "4e", 0.2966, 0.6614, 0.6268], ["Br", "4e", 0.3486, 0.1896, 0.5259], ["Cl", "4e", 0.3943, 0.5697, 0.2386]]}}, "values": {"formation_energy_eV_per_atom": -0.018, "energy_above_hull_meV_per_atom": 159, "cohesive_energy_eV_per_atom": 4.98, "band_gap_eV": 3.25, "gap_is_direct": false, "least_direct_gap_eV": 3.28, "density_g_per_cm3": 1.98, "volume_Å3_per_atom": 12.21, "magnetic_order": "none", "covalent_groups_of_non_metals_per_formula_unit": {"C9H6BrClS": 1}, "dimensions_of_bonding": 0, "is_polar": false, "nearest_neighbours_Å": {"C–H": 1.08, "C–C": 1.37, "C–S": 1.72, "C–Cl": 1.74, "C–Br": 2.01}, "neighbours": {"C1 and C3": "3 C at 1.37 to 1.47 Å", "C2, C5 and C9": "1 H at 1.08 Å and 2 C at 1.38 to 1.40 Å (C–C–C 118 to 120°)", "C4": "2 C at 1.39 and 1.41 Å (121° apart) and 1 S at 1.73 Å", "C6": "1 H at 1.08 Å, 1 C at 1.37 Å and 1 S at 1.72 Å (C–C–S 114°)", "C7": "2 H at 1.09 Å (111° apart), 1 C at 1.47 Å and 1 Br at 2.01 Å (C–C–Br 111°)", "C8": "2 C at 1.38 and 1.40 Å (123° apart) and 1 Cl at 1.74 Å", "H1, H2, H3, H4, H5 and H6": "1 C at 1.08 to 1.09 Å", "S": "2 C at 1.72 and 1.73 Å (91° apart)", "Br": "1 C at 2.01 Å", "Cl": "1 C at 1.74 Å"}, "lowest_mixture_of_other_formulas": [{"formula": "C", "share_of_atoms": 0.472}, {"formula": "H3SBr", "space_group": "R3m", "share_of_atoms": 0.278, "formation_energy_eV_per_atom": -0.253, "structure_is_from": "OQMD"}, {"formula": "CH4", "space_group": "I-43m", "share_of_atoms": 0.139, "formation_energy_eV_per_atom": -0.258, "structure_is_from": "the Materials Project"}, {"formula": "HCl", "space_group": "Cmc2_1", "share_of_atoms": 0.111, "formation_energy_eV_per_atom": -0.632, "structure_is_from": "the Materials Project"}], "energy_above_that_mixture_meV_per_atom": 159}, "measured": ["Measured at 298 K: a = 7.289 Å, b = 13.604 Å, c = 9.454 Å and β = 96.95° (Acta Crystallographica E, 2006; COD 2207857). The relaxed volume is 5.5% smaller. In the measured cell, the relaxed fractional coordinates put every atom but H within 0.10 Å of its measured place, and every H within 0.29 Å. A measured place of H is often rough, above all where it was found with X-rays, which hardly see H and put it too near the atom that it is bonded to."], "notes_on_the_results": {"notes": ["Its volume ends 6% smaller than in the measured structure from which it began. The calculation leaves out thermal and zero-point expansion.", "The strongest bonds, judged by their lengths, form separate C₉H₆SBrCl groups, and the shortest contact between those is C–H at 2.58 Å. Between atoms other than H it is C–C at 3.48 Å.", "The formation energy is relative to graphite, H₂ molecules, orthorhombic S₈, solid Br₂ and Cl₂ molecules.", "No moments survive from a start with parallel spins.", "The band gap is indirect, from the zone-boundary point k = (0, 0.5, 0) to the zone-boundary point k = (0.5, 0, 0). The least direct gap lies at a point near k = (0.11, 0.17, 0). Here k is in the reciprocal axes of the conventional cell."]}, "run_times": {"relaxation_and_ground_state": ["The learned potential PET-MAD, first guess at the structure, which DFT may not use (72 atoms): 26 s on 4 vCPUs (Intel Xeon).", "r²SCAN+rVV10 single point (72 atoms, 12 k-points, spin-polarised): 29 s on 16 vCPUs (Intel Xeon).", "r²SCAN+rVV10 relaxation, 2 runs (72 atoms): 32 s (48 k-points, 2 steps) and 68 s (12 k-points, 13 steps) on 16 vCPUs (Intel Xeon).", "r²SCAN+rVV10 single point with band energies, 2 runs (72 atoms, 12 k-points): 25 s (bands at 48 k-points) and 37 s (bands at 35 k-points) on 16 vCPUs (Intel Xeon).", "Together these used 53 vCPU-minutes."]}}